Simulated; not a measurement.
{"formula": "BiO(IO3)", "space_group": "Pca2_1", "property": "the gap in a hybrid whose share of exact exchange follows the crystal's screening", "method": {"name": "a dielectric-dependent hybrid, starting from the crystal as relaxed in r²SCAN+rVV10", "program": "dft", "run_in": "DD-r²SCANH with spin–orbit coupling", "in_general": "DD-r²SCANH is r²SCAN with a share 1/ε∞ of exact exchange at every range. Elements beyond Ni bring spin–orbit coupling, except beside some lanthanides. Zero-point motion, narrowing wide gaps by up to 1 eV, is omitted. Allowing for both, over 39 solids (Riemelmoser et al., 2026, Nat. Commun. 17, 8323) its mean error was 0.1 eV for gaps under 4.5 eV and 0.4 above. HSE06 rivals it only below 2 eV. The DFT code gives the permittivity and the levels, and our own scripts find the band edges among them.", "caveats": ["This hybrid has no fitted number, but its authors chose r²SCAN as its base by agreement with measured band gaps, and this crystal may have been among those compared."]}, "structure": {"cell": {"a": 5.621, "b": 11.016, "c": 5.702}, "sites": [["Bi", "4a", 0.016, 0.1102, 0], ["I", "4a", 0.0021, 0.368, 0.4776], ["O", "4a", 0.1177, 0.2189, 0.3859], ["O", "4a", 0.1531, 0.7017, 0.227], ["O", "4a", 0.2398, 0.001, 0.7359], ["O", "4a", 0.2418, 0.4315, 0.1342]], "relaxed_in": "r²SCAN+rVV10", "starting_structure": "a measured one from the Crystallography Open Database"}, "values": {"band_gap_by_DD-r²SCANH_in_eV": 3.84, "excess_of_the_least_direct_gap_over_the_band_gap_by_DD-r²SCANH_in_eV": 0.25, "electronic_permittivity_by_r²SCAN": 5.34}, "notes_on_the_results": {"notes": ["The DFT code calculated the crystal as relaxed in r²SCAN+rVV10, with no atom moved, in the dielectric-dependent hybrid DD-r²SCANH, which here is r²SCAN with 18.7% exact exchange at every range.", "That share is the inverse of the electronic permittivity, which by perturbation theory in r²SCAN is 5.34, the mean of the principal values 4.96, 5.52 and 5.53.", "Band gap in DD-r²SCANH, with spin–orbit coupling: 3.84 eV, indirect, from a point near k = (0.41, 0.49, 0) to a point near k = (0, 0.42, 0). The least direct gap is 4.09 eV, at a point near k = (0.06, 0.5, 0). Without the coupling the band gap is 4.08 eV. The change that the coupling makes was found on a coarser k-mesh. Here k is in the reciprocal axes of the conventional cell."]}, "run_times": {"this_calculation": ["r²SCAN DFPT permittivity and Born charges with their ground state (24 atoms, 24 k-points, further k-points of its own for the field's response): 59 s on 16 vCPUs (Intel Xeon).", "r²SCAN-based global hybrid single point with band energies, 2 runs (24 atoms): 2.1 min (24 k-points, bands at 7 k-points) and 2.5 min (18 k-points, bands at 9 k-points) on 16 vCPUs (AMD EPYC).", "r²SCAN+SOC single point with band energies (24 atoms, 18 k-points, with a search for the band edges over many further k-points): 28 s on 16 vCPUs (AMD EPYC).", "r²SCAN-based global hybrid+SOC single point with band energies (24 atoms, 18 k-points, bands at 4 k-points): 12 min on 16 vCPUs (AMD EPYC).", "Together these used 4.9 vCPU-hours."]}}